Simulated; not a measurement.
{"material": "amorphous SiO₂/largely crystalline HfO₂ with an oxide layer of 50% Be and 50% Cs", "family": "dipole layers between amorphous silica and largely crystalline hafnia", "design": {"dopant": "Cs", "codopant": "Be", "share": 50}, "added_cations_1e14_per_cm2": {"Be": 3.63, "Cs": 3.63}, "method": "Learned potentials made this structure. NEP89 quenched the two films, and PET-MAD relaxed them, and then, with every mass set to 25 u, melted the middle of the stack at 5000 K, held it at 3200 K for 4.5 ps, cooled it to 1400 K in 9 ps and then to 100 K, and relaxed it. r²SCAN at 500 eV (PAW, Γ point, dipole correction) then relaxed it for up to 12 steps, towards 0.12 eV/Å. Atoms tagged 0 stayed where the potentials put them, and those tagged 2 moved as one body. The undoped stacks' and crystalline oxides' values were calculated beforehand in the DFT code, with the same PAW files. A threshold shift is the vacuum step of a blank, which is the same stack with a layer of HfO₂, less this stack's.", "check_against_measurements": "This method missed its check: for six elements, differences between mean shifts were 0.32 V off, where 0.25 was allowed and predicting no change gives 0.44. That supports a large change's direction, and not its size. The other quantities are unchecked. No measured shift was compared for Be. No measured shift was compared for Cs.", "limits": "There is no silicon channel, gate metal or fixed charge, and the layer was put at the interface by hand. The potentials have no explicit long-range electrostatics. PET-MAD's energies favour large dipoles more than r²SCAN's do, so it probably exaggerates differences between layers. The slab's free faces can set its gap. The melt's height is fixed by an assumed volume for each oxide, which the added thickness mostly repeats.", "note": "This is one small glass. Its step scatters from glass to glass by 0.6 to 1.2 V, depending on the layer, so only the mean of many is a prediction. A state's shares are as the DFT code divides it among the atoms, and another division would give other shares.", "zero_of_the_shifts": "The blank only adds HfO₂ to HfO₂, which should shift nothing, yet its vacuum step lies 0.26 ± 0.05 V from that of the stack with no layer, for an unknown cause. So the zero of these shifts is unsure by about that much, and those from the blank were mostly more negative than the measured ones.", "threshold_shift_of_all_cells_V": {"mean": -1.373, "standard_error": 0.101, "cells": 124, "mean_from_the_stack_with_no_layer": -1.105}, "r2SCAN": {"vacuum_step_hafnia_less_silica_eV": -0.596, "slab_gap_eV": 4.478, "highest_filled_state_shares": {"Si": 0.01, "O": 0.92, "Hf": 0.06, "Cs": 0.0, "Be": 0.01}, "lowest_empty_state_shares": {"Si": 0.0, "O": 0.4, "Hf": 0.59, "Cs": 0.0, "Be": 0.0}, "threshold_shift_V": -1.486, "largest_force_left_eV_per_angstrom": 0.097, "dopants": {"Be": {"effective_coordination_number": 2.98, "oxygen_bond_angstrom": 1.543, "share_of_its_oxygens_on_Si": 0.4, "share_of_its_oxygens_on_Hf": 0.6}, "Cs": {"effective_coordination_number": 7.24, "oxygen_bond_angstrom": 3.121, "share_of_its_oxygens_on_Si": 0.84, "share_of_its_oxygens_on_Hf": 0.24}}, "Si_O_Si_bridges": 43, "oxygens_on_one_Si": 10, "O_O_bonds": 0}, "structure_from_the_learned_potentials": {"cell_angstrom": [10.5, 10.5, 29.0], "elements": "Si Si Si O O Si O Si O O O O O Si O Si O Si O O O Si O O Si O O O O O Si Si Si O Si Si O Si O O O O Si O Si O O O O O Si Si O O O Si Si O O O Si O O Si O O O O O O O O Hf O O O Hf O O O O O O O O O O O Hf Hf O O O O Hf O Hf Hf Hf Hf Hf O O O O Hf O Hf O Hf Hf O O O O Hf O O Hf O Hf Hf Hf O O Hf Hf O Hf Hf O O O O Hf O O O O O O O O O O Cs Cs O Be O Be Cs O Be Be O Cs O", "tags": "10000010011110101010001000001111110011000001101000111111111011110110100012221221221222211111122111212121121212221121112221122111221221211122122111111111111111", "positions_angstrom": [[3.011, 5.955, 11.348], [4.351, 6.326, 8.857], [2.448, 8.462, 8.009], [2.838, 4.144, 6.168], [7.627, 9.33, 5.311], [5.653, 1.527, 7.758], [5.106, 0.76, 9.127], [7.677, 0.293, 6.005], [6.146, 0.677, 6.439], [9.35, 2.068, 12.521], [3.671, 9.113, 13.571], [4.414, 6.26, 10.547], [2.6, 7.432, 11.822], [7.079, 5.138, 6.111], [5.738, 9.831, 15.02], [1.261, 4.443, 6.418], [0.614, 3.228, 10.254], [0.442, 7.311, 6.359], [3.528, 9.9, 11.046], [1.574, 8.473, 6.625], [0.241, 3.421, 5.617], [9.214, 2.897, 5.934], [9.112, 10.095, 12.048], [8.537, 1.519, 5.274], [8.112, 7.9, 5.941], [5.745, 7.101, 8.699], [7.882, 7.853, 7.562], [10.353, 6.924, 7.81], [0.008, 5.8, 10.115], [0.588, 0.805, 10.94], [10.403, 7.318, 9.459], [10.198, 8.857, 12.278], [7.33, 3.177, 15.565], [2.4, 5.132, 10.097], [7.291, 6.694, 8.551], [4.309, 4.074, 6.847], [5.106, 7.259, 14.847], [4.54, 8.773, 14.984], [3.362, 9.729, 8.356], [4.557, 2.524, 7.159], [8.149, 4.062, 5.549], [8.451, 0.153, 7.423], [8.473, 1.536, 8.291], [10.077, 8.142, 10.844], [3.649, 0.202, 9.599], [7.405, 5.312, 7.703], [1.376, 8.204, 9.235], [3.285, 7.091, 7.923], [7.002, 2.208, 8.361], [9.685, 7.836, 5.506], [2.747, 8.989, 12.24], [9.53, 0.973, 11.324], [8.232, 6.821, 9.806], [2.661, 5.039, 12.638], [9.738, 8.065, 13.574], [9.784, 2.607, 14.048], [1.592, 2.017, 10.696], [8.8, 1.3, 9.898], [0.596, 3.563, 13.702], [4.376, 4.826, 8.282], [2.168, 3.571, 13.222], [3.168, 3.155, 14.332], [2.377, 2.488, 12.011], [0.962, 4.649, 9.587], [0.984, 4.418, 8.038], [2.687, 1.504, 9.632], [1.229, 9.415, 12.559], [9.368, 2.627, 7.531], [7.877, 10.291, 16.766], [7.318, 6.586, 5.376], [1.026, 5.926, 5.781], [5.529, 4.662, 5.921], [0.987, 9.859, 19.472], [3.876, 6.445, 21.903], [6.363, 1.198, 23.662], [3.876, 9.944, 21.905], [6.618, 2.831, 19.624], [6.405, 6.445, 21.705], [1.158, 6.441, 21.726], [5.233, 4.746, 20.055], [6.362, 4.696, 23.66], [3.564, 1.191, 23.723], [5.342, 10.05, 18.026], [8.803, 8.192, 23.726], [1.118, 4.691, 23.682], [6.363, 8.201, 23.655], [9.132, 2.938, 21.911], [2.114, 7.854, 18.789], [6.659, 10.0, 19.528], [3.941, 8.462, 18.282], [2.236, 4.988, 19.439], [0.329, 1.197, 20.129], [4.762, 6.484, 18.108], [6.405, 9.952, 21.701], [2.415, 6.442, 23.306], [7.51, 8.363, 18.66], [0.853, 6.481, 19.526], [9.031, 4.637, 18.218], [10.25, 1.189, 22.206], [9.284, 1.23, 17.196], [7.656, 9.943, 23.29], [8.133, 7.822, 15.949], [1.159, 9.943, 21.725], [2.897, 2.606, 19.018], [8.075, 3.159, 17.035], [2.414, 2.94, 23.306], [10.29, 6.111, 17.892], [10.247, 4.689, 22.208], [7.358, 5.826, 17.594], [7.656, 6.442, 23.293], [2.414, 9.942, 23.306], [9.132, 9.94, 21.909], [7.728, 6.408, 13.992], [3.608, 8.724, 16.313], [6.407, 2.941, 21.703], [1.086, 3.048, 19.626], [2.888, 10.234, 18.92], [5.338, 2.965, 18.12], [7.655, 2.939, 23.292], [3.563, 8.192, 23.722], [4.994, 4.694, 22.186], [3.864, 4.5, 18.398], [6.419, 6.396, 19.351], [1.16, 2.936, 21.724], [3.878, 2.943, 21.907], [6.671, 6.305, 15.619], [4.095, 1.234, 18.139], [3.561, 1.626, 16.371], [4.993, 8.196, 22.184], [4.995, 1.194, 22.186], [10.408, 8.233, 20.119], [1.119, 8.193, 23.683], [8.802, 4.689, 23.724], [10.297, 4.666, 20.08], [10.248, 8.192, 22.208], [7.713, 4.577, 19.714], [5.321, 1.19, 20.09], [7.799, 1.211, 19.14], [1.119, 1.194, 23.683], [8.805, 1.188, 23.724], [10.305, 2.933, 18.073], [9.133, 6.441, 21.914], [3.562, 4.693, 23.721], [5.263, 8.229, 20.003], [3.12, 4.326, 16.649], [6.563, 8.294, 11.803], [5.092, 1.501, 13.047], [8.528, 3.555, 14.462], [8.64, 7.538, 14.49], [10.487, 10.346, 17.852], [3.274, 3.03, 15.839], [1.536, 6.599, 15.42], [6.256, 4.348, 15.408], [7.982, 8.75, 17.159], [6.74, 0.221, 15.763], [9.963, 1.579, 15.279], [8.074, 4.672, 11.655], [6.82, 1.689, 15.311]]}, "structure_after_r2SCAN": {"cell_angstrom": [10.5, 10.5, 29.0], "elements": "Si Si Si O O Si O Si O O O O O Si O Si O Si O O O Si O O Si O O O O O Si Si Si O Si Si O Si O O O O Si O Si O O O O O Si Si O O O Si Si O O O Si O O Si O O O O O O O O Hf O O O Hf O O O O O O O O O O O Hf Hf O O O O Hf O Hf Hf Hf Hf Hf O O O O Hf O Hf O Hf Hf O O O O Hf O O Hf O Hf Hf Hf O O Hf Hf O Hf Hf O O O O Hf O O O O O O O O O O Cs Cs O Be O Be Cs O Be Be O Cs O", "tags": "10000010011110101010001000001111110011000001101000111111111011110110100012221221221222211111122111212121121212221121112221122111221221211122122111111111111111", "positions_angstrom": [[3.048, 6.067, 11.285], [4.351, 6.326, 8.857], [2.448, 8.462, 8.009], [2.838, 4.144, 6.168], [7.627, 9.33, 5.311], [5.653, 1.527, 7.758], [5.11, 0.78, 9.114], [7.677, 0.293, 6.005], [6.146, 0.677, 6.439], [9.473, 2.218, 12.425], [3.805, 9.305, 13.387], [4.48, 6.258, 10.538], [2.681, 7.554, 11.751], [7.079, 5.138, 6.111], [6.04, 9.912, 14.677], [1.261, 4.443, 6.418], [0.669, 3.348, 10.272], [0.442, 7.311, 6.359], [3.5, 10.053, 10.959], [1.574, 8.473, 6.625], [0.241, 3.421, 5.617], [9.214, 2.897, 5.934], [9.189, 10.221, 12.062], [8.537, 1.519, 5.274], [8.112, 7.9, 5.941], [5.745, 7.101, 8.699], [7.882, 7.853, 7.562], [10.353, 6.924, 7.81], [0.005, 5.886, 10.138], [0.649, 0.89, 10.834], [10.414, 7.373, 9.435], [10.249, 8.951, 12.165], [7.562, 3.253, 15.424], [2.404, 5.346, 9.983], [7.291, 6.694, 8.551], [4.309, 4.074, 6.847], [5.25, 7.377, 14.498], [4.784, 8.916, 14.692], [3.362, 9.729, 8.356], [4.557, 2.524, 7.159], [8.149, 4.062, 5.549], [8.451, 0.153, 7.423], [8.473, 1.536, 8.291], [9.999, 8.335, 10.692], [3.618, 0.288, 9.513], [7.405, 5.312, 7.703], [1.392, 8.216, 9.229], [3.285, 7.091, 7.923], [7.002, 2.208, 8.361], [9.685, 7.836, 5.506], [2.799, 9.121, 12.143], [9.611, 1.067, 11.289], [8.206, 6.792, 9.816], [2.679, 5.121, 12.519], [9.87, 8.043, 13.395], [10.007, 2.685, 13.94], [1.649, 2.101, 10.564], [8.811, 1.333, 9.889], [0.894, 3.514, 13.635], [4.376, 4.826, 8.282], [2.41, 3.585, 13.045], [3.615, 3.225, 13.958], [2.57, 2.535, 11.796], [0.968, 4.76, 9.572], [0.984, 4.418, 8.038], [2.651, 1.581, 9.407], [1.274, 9.509, 12.452], [9.368, 2.627, 7.531], [8.166, 10.366, 16.527], [7.318, 6.586, 5.376], [1.026, 5.926, 5.781], [5.529, 4.662, 5.921], [1.385, 9.993, 19.085], [4.275, 6.621, 21.468], [6.762, 1.375, 23.227], [4.275, 10.12, 21.47], [7.024, 3.018, 19.161], [6.805, 6.621, 21.27], [1.558, 6.617, 21.292], [5.615, 4.907, 19.618], [6.762, 4.872, 23.225], [3.963, 1.367, 23.288], [5.721, 10.194, 17.63], [9.202, 8.369, 23.291], [1.517, 4.868, 23.248], [6.762, 8.377, 23.22], [9.532, 3.114, 21.476], [2.484, 8.027, 18.434], [7.048, 10.153, 19.122], [4.309, 8.624, 17.945], [2.593, 5.167, 18.973], [0.694, 1.364, 19.671], [5.192, 6.663, 17.634], [6.804, 10.128, 21.266], [2.814, 6.618, 22.871], [7.882, 8.432, 18.356], [1.207, 6.65, 19.104], [9.405, 4.79, 17.846], [10.65, 1.366, 21.771], [9.601, 1.286, 17.021], [8.055, 10.119, 22.855], [8.202, 7.911, 15.636], [1.559, 10.119, 21.29], [3.268, 2.786, 18.604], [8.245, 3.216, 16.936], [2.814, 3.116, 22.871], [10.627, 6.287, 17.477], [10.647, 4.866, 21.773], [7.708, 5.9, 17.231], [8.055, 6.619, 22.858], [2.814, 10.118, 22.872], [9.531, 10.117, 21.474], [7.799, 6.426, 13.731], [3.888, 8.923, 16.03], [6.807, 3.117, 21.268], [1.459, 3.214, 19.19], [3.279, 10.4, 18.566], [5.684, 3.125, 17.718], [8.055, 3.115, 22.857], [3.962, 8.368, 23.287], [5.393, 4.87, 21.752], [4.24, 4.669, 17.979], [6.824, 6.554, 18.972], [1.559, 3.112, 21.289], [4.278, 3.119, 21.472], [6.764, 6.374, 15.373], [4.467, 1.386, 17.769], [3.944, 1.754, 16.0], [5.392, 8.372, 21.749], [5.394, 1.37, 21.751], [10.768, 8.392, 19.703], [1.518, 8.37, 23.248], [9.201, 4.865, 23.289], [10.676, 4.83, 19.646], [10.648, 8.368, 21.773], [8.122, 4.764, 19.38], [5.745, 1.363, 19.652], [8.237, 1.33, 18.827], [1.518, 1.37, 23.248], [9.204, 1.365, 23.29], [10.662, 3.099, 17.636], [9.532, 6.618, 21.479], [3.961, 4.87, 23.286], [5.627, 8.387, 19.606], [3.536, 4.486, 16.218], [6.636, 8.383, 11.679], [5.451, 1.538, 12.73], [8.842, 3.708, 14.436], [8.725, 7.535, 14.234], [10.852, 10.386, 17.47], [3.742, 3.167, 15.463], [1.804, 6.833, 15.104], [6.463, 4.39, 15.193], [8.258, 8.822, 16.846], [7.037, 0.283, 15.487], [10.157, 1.577, 15.08], [7.88, 4.609, 11.57], [7.107, 1.768, 15.069]]}, "run_times": ["melt and quench of 2 cells with the learned potential PET-MAD, 64 runs (158 atoms): 2,095 to 4,221 s each on 4 vCPUs (AMD EPYC, Intel Xeon).", "r²SCAN relaxation, 125 runs (158 atoms): 93 to 1,151 s each on 16 vCPUs (AMD EPYC, Intel Xeon).", "HSE06 single point, 4 runs (158 atoms): 336 to 896 s each on 16 vCPUs (AMD EPYC, Intel Xeon)."]}